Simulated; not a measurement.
{"formula": "Hf3ZrZn8", "space_group": "P3m1", "property": "relaxed structure and formation energy", "method": {"name": "r²SCAN", "program": "dft", "known_error": "On alloys and other crystals with few anions or none in our tests, it missed measured formation enthalpies by 0.05 eV per atom and volumes by 1.5% on average. Its competing phases and elements may have used any of our builds. Put on one zero, their energies agreed within 0.13 meV per atom in nine of ten, but about one magnetic run in fifty ended in another state."}, "notes": ["A learned potential took the relaxation's first steps, and DFT finished it. No distortion of lower symmetry was looked for, except any that an order of spins or orbitals brings, so the crystal may be unstable against one.", "The values with spin–orbit coupling rest on a further run, with no atom moved and the spins started along c. All the others leave it out.", "The hull is built from a list of measured and predicted phases of these elements, in the same method. Most of those were relaxed by a learned potential and then loosely by DFT, which in a few left the potential's cell as it was.", "In our tests the cohesive energies of 22 transition metals missed by 0.4 eV per atom on average, and a compound carries its elements' errors in proportion.", "The states at the Fermi level are averaged over about 0.1 eV.", "A label such as Hf1 counts that element's sites, in the structure's order.", "The formation energy is relative to hcp Hf, ω-Zr (lower in r²SCAN than its usual form) and hcp Zn.", "Our list of phases has no other structure of this formula, so none was compared.", "r²SCAN can give a metal moments that are too large, or that the real one lacks, and can choose the wrong order."], "structure": {"cell": {"a": 5.192, "c": 8.344}, "sites": [["Hf", "1a", 0, 0, 0], ["Hf", "1a", 0, 0, 0.3679], ["Hf", "1b", "1/3", "2/3", 0.4997], ["Zr", "1b", "1/3", "2/3", 0.8689], ["Zn", "1c", "2/3", "1/3", 0.4337], ["Zn", "1c", "2/3", "1/3", 0.9341], ["Zn", "3d", 0.4954, 0.5046, 0.1851], ["Zn", "3d", 0.8382, 0.1618, 0.6829]], "relaxed_in": "r²SCAN", "before_relaxation": {"source": "a calculated one from the Alexandria database", "space_group": "P3m1", "cell": {"a": 5.244, "c": 8.382}, "sites": [["Hf", "1a", 0, 0, 0], ["Hf", "1a", 0, 0, 0.3689], ["Hf", "1b", "1/3", "2/3", 0.5002], ["Zr", "1b", "1/3", "2/3", 0.8696], ["Zn", "1c", "2/3", "1/3", 0.4344], ["Zn", "1c", "2/3", "1/3", 0.9346], ["Zn", "3d", 0.4947, 0.5053, 0.1856], ["Zn", "3d", 0.8387, 0.1613, 0.6836]]}}, "values": {"formation_energy_eV_per_atom": -0.303, "energy_above_hull_meV_per_atom": 7, "cohesive_energy_eV_per_atom": 3.35, "band_gap_eV": 0.0, "states_at_fermi_level_per_eV_per_atom": 0.41, "unenhanced_sommerfeld_coefficient_mJ_per_K2_per_mol_of_atoms": 0.96, "density_g_per_cm3": 9.8, "volume_Å3_per_atom": 16.24, "magnetic_order": "ferromagnetic", "kind_of_order_is_decided_in_this_method": true, "net_moment_μB_per_formula_unit": 4.17, "formation_energy_with_spin_orbit_eV_per_atom": -0.302, "band_gap_with_spin_orbit_eV": 0.0, "states_at_fermi_level_with_spin_orbit_per_eV_per_atom": 0.41, "dimensions_of_bonding": 3, "is_polar": true, "nearest_neighbours_Å": {"Zn–Zn": 2.52, "Hf–Zn": 3.0, "Zr–Zn": 3.01}, "neighbours": {"Hf1": "12 Zn (9 at 3.02 and 3 at 3.05 Å), 1 Hf at 3.07 Å and 3 Zr at 3.19 Å", "Hf2": "12 Zn (3 at 3.00, 6 at 3.01 and 3 at 3.05 Å) and 4 Hf (1 at 3.07 and 3 at 3.19 Å)", "Hf3": "12 Zn (3 at 3.00, 6 at 3.01 and 3 at 3.05 Å), 1 Zr at 3.08 Å and 3 Hf at 3.19 Å", "Zr": "12 Zn (3 at 3.01, 6 at 3.03 and 3 at 3.05 Å) and 4 Hf (1 at 3.08 and 3 at 3.19 Å)", "Zn1": "6 Zn (3 at 2.58 and 3 at 2.59 Å) and 6 Hf at 3.05 Å [icosahedron]", "Zn2": "6 Zn at 2.60 Å, 3 Zr at 3.05 Å and 3 Hf at 3.05 Å [icosahedron]", "Zn3": "6 Zn at 2.52 to 2.67 Å, 5 Hf (1 at 3.00, 2 at 3.01 and 2 at 3.02 Å) and 1 Zr at 3.01 Å [icosahedron]", "Zn4": "6 Zn at 2.52 to 2.67 Å, 4 Hf (1 at 3.00, 2 at 3.01 and 1 at 3.02 Å) and 2 Zr at 3.03 Å [icosahedron]"}, "lowest_mixture_of_other_formulas": [{"formula": "HfZn2", "space_group": "Fd-3m", "share_of_atoms": 0.75, "formation_energy_eV_per_atom": -0.288, "structure_is_from": "the Materials Project"}, {"formula": "ZrZn2", "space_group": "Fd-3m", "share_of_atoms": 0.25, "formation_energy_eV_per_atom": -0.374, "structure_is_from": "the Materials Project"}], "energy_above_that_mixture_meV_per_atom": 7}, "run_times": {"relaxation_and_ground_state": ["The learned potential PET-MAD, first guess at the structure, which DFT may not use (12 atoms): 17 s on 4 vCPUs (AMD EPYC).", "r²SCAN single point, 10 runs (12 atoms): from 23 s (75 k-points, spin-polarised) to 63 s (288 k-points, spin-polarised, light settings) on 4 vCPUs (AMD EPYC), summing to 6.9 min.", "r²SCAN single point, 28 runs (spin-polarised): from 20 s (24 atoms, 144 k-points, light settings) to 3.3 min (48 atoms, 72 k-points, light settings) on 16 vCPUs (AMD EPYC), summing to 24 min.", "r²SCAN relaxation, 2 runs (spin-polarised, 5 steps): 21 s (12 atoms, 243 k-points) and 72 s (24 atoms, 288 k-points) on 16 vCPUs (AMD EPYC).", "r²SCAN single point with band energies (12 atoms, 576 k-points, bands at 173 k-points, spin-polarised): 51 s on 16 vCPUs (AMD EPYC).", "r²SCAN single point with density of states (12 atoms, 144 k-points, 1,152-point k-mesh for the density of states, spin-polarised): 26 s on 16 vCPUs (AMD EPYC).", "r²SCAN+SOC single point with density of states (12 atoms, 144 k-points, 1,152-point k-mesh for the density of states): 80 s on 16 vCPUs (AMD EPYC).", "Together these used 7.9 vCPU-hours."]}}